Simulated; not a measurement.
{"formula": "Mn(OH)Cl", "space_group": "Pnma", "property": "one free layer's structure and bands, and the energy to peel it off the crystal", "method": {"name": "r²SCAN+U+rVV10 (U = 1.7 eV on Mn), with HSE06 for the gap that is marked so", "program": "dft", "known_error": "Layers with moments or a Hubbard U are all but untested against measurement, and in our tests of r²SCAN+rVV10 on others its exfoliation energies lay within the wide scatter of measurements for three crystals and 35% under the one measurement for a fourth, the gaps of 11 monolayers were on average a fifth narrower than tunnelling spectra give on a substrate (which itself narrows them), and the ionisation energies of three dichalcogenides were within 0.15 eV of the usual values on a substrate, so that with the narrow gaps their affinities came out 0.4 to 0.6 eV too large, while wide-gap BN's ionisation energy was 1.5 eV too small. Those tests were all without HSE06."}, "notes": ["The layers touch through hydrogen atoms and may be held by hydrogen bonds, which hold none of the crystals in our tests.", "The gap is called direct or indirect in the zone of the layer's magnetic cell.", "Here k is in the reciprocal vectors of the layer's cell.", "The layer's gap and levels depend on the Hubbard U, and on the program: in our tests on three such layers, two programs' gaps differed by 0.03 to 0.5 eV.", "The layer's values leave out spin–orbit coupling.", "The free layer keeps the order of spins that it has within the crystal, and no other was tried.", "The shortest contact between the crystal's layers is H–Cl.", "The layer was relaxed with about 14 Å of vacuum between its images, keeping its symmetry, and wasn't tested for distortions or unstable vibrations. Its cell is converged to about 0.3% by its stress, with any steps made between relaxations in fixed cells.", "The space group and the ground state are the bulk crystal's, as are the sizes of the errors in the later notes, though their warnings about the method hold for the layer too.", "The remaining notes are on the crystal's structure and ground state.", "In our tests on oxides of divalent Mn or Ni, the gap in r²SCAN with a U was mostly too narrow, by up to 1.8 eV.", "r²SCAN+U+rVV10 can choose the wrong magnetic order, or give one to a crystal that really has none."], "caution": "Some of these results are doubtful; see the notes after them.", "structure": {"free_layer": {"layer_group_in_its_standard_setting": "p-1", "cell": {"a": 5.92, "b": 7.002, "gamma": 90.16}, "columns": ["element", "x", "y", "height_Å", "moment_within_its_sphere_μB"], "atoms": [["Mn", 0.7333, 0.3765, -0.026, 4.24], ["Mn", 0.7333, 0.8765, -0.026, -4.24], ["Mn", 0.2667, 0.1235, 0.026, 4.24], ["Mn", 0.2667, 0.6235, 0.026, -4.24], ["O", 0.5899, 0.1259, -0.971, 0.01], ["O", 0.5899, 0.6259, -0.971, -0.01], ["O", 0.4101, 0.3741, 0.971, 0.01], ["O", 0.4101, 0.8741, 0.971, -0.01], ["H", 0.5931, 0.1261, -1.932, 0.0], ["H", 0.5931, 0.6261, -1.932, 0.0], ["H", 0.4069, 0.3739, 1.932, 0.0], ["H", 0.4069, 0.8739, 1.932, 0.0], ["Cl", 0.081, 0.3742, -1.532, 0.02], ["Cl", 0.081, 0.8742, -1.532, -0.02], ["Cl", 0.919, 0.1258, 1.532, 0.02], ["Cl", 0.919, 0.6258, 1.532, -0.02]], "relaxed_in": "r²SCAN+U+rVV10 (U = 1.7 eV on Mn)"}, "bulk_crystal": {"cell": {"a": 6.005, "b": 3.514, "c": 10.655}, "sites": [["Mn", "4c", 0.2246, 0.25, 0.0139], ["O", "4c", 0.4173, 0.25, 0.5929], ["H", "4c", 0.4296, 0.25, 0.6834], ["Cl", "4c", 0.0863, 0.25, 0.3616]], "relaxed_in": "r²SCAN+U+rVV10 (U = 1.7 eV on Mn)", "starting_structure": "a calculated one from the Open Quantum Materials Database"}}, "values": {"exfoliation_energy_meV_per_Å2": 26.8, "exfoliation_energy_meV_per_atom": 71, "layer_band_gap_eV": 3.95, "layer_gap_is_direct": null, "layer_least_direct_gap_eV": 3.96, "layer_least_direct_gap_at": "Γ", "layer_band_gap_hse06_eV": 4.68, "layer_ionisation_energy_eV": 5.72, "layer_electron_affinity_eV": 1.77, "layer_magnetic_order": "antiferromagnetic", "layer_thickness_between_outermost_nuclei_Å": 3.86, "layer_strain_when_freed_percent": {"least": -1.4, "greatest": -0.3}, "layer_spacing_in_the_crystal_Å": 5.33, "shortest_contact_between_layers_Å": 2.59}, "ground_state": {"method": "r²SCAN+U+rVV10", "program": "dft", "energy_above_hull_meV_per_atom": 0, "magnetic_order": "antiferromagnetic"}, "notes_on_the_results": {"notes": ["The layer's gap comes out indirect, with its valence top at k = (0, 0.5) and its conduction bottom at Γ, but by under 0.1 eV, too little for the method to settle.", "In HSE06, by the DFT code, at the same positions and without spin–orbit coupling, the layer's gap is 4.68 eV. The crystal's gap in HSE06 is 4.72 eV.", "The cell given is the layer's magnetic one, with 2 times the area of its chemical cell."]}, "run_times": {"this_property": ["r²SCAN+U+rVV10 single point, 11 runs (spin-polarised): from 7 s (16 atoms, 16 k-points, cell with vacuum) to 31 s (32 atoms, 48 k-points) on 16 vCPUs (AMD EPYC), summing to 3.9 min.", "r²SCAN+U+rVV10 relaxation in a fixed cell, 7 runs (spin-polarised): from 12 s (16 atoms, 16 k-points, cell with vacuum, 4 steps) to 89 s (32 atoms, 48 k-points, 7 steps) on 16 vCPUs (AMD EPYC), summing to 3.8 min.", "r²SCAN+U+rVV10 single point with band energies, 2 runs (16 atoms, 16 k-points, spin-polarised, cell with vacuum): 18 s (bands at 33 k-points) and 28 s (bands at 54 k-points) on 16 vCPUs (AMD EPYC).", "HSE06 single point with band energies (16 atoms, 8 k-points, bands at 1 k-point, spin-polarised, cell with vacuum): 22 s on 32 vCPUs (AMD EPYC).", "HSE06 single point with band energies (32 atoms, 12 k-points, bands at 2 k-points, spin-polarised): 52 s on 16 vCPUs (AMD EPYC).", "Together these used 2.7 vCPU-hours."]}}